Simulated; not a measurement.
{"formula": "Sr2Si2Se5", "space_group": "P2_1/c", "property": "point defect", "of": {"defect": "Cl on Se's site", "site": ["Se", "4e", 0.3311, 0.5086, 0.2872]}, "method": {"name": "r²SCAN+rVV10 supercell at one k-point, searched from several starting structures in PBEsol, corrected for its size, and set against HSE06's band edges", "program": "VASP 6.6.1, with our DFT code for the band edges and the permittivity, and pydefect 0.10.1 for the correction"}, "notes": ["The remaining notes are on the crystal's structure and ground state.", "The gap in r²SCAN+rVV10 is typically 20 to 30% too narrow, by our tests."], "caution": "Some of these results are doubtful; see the notes after them.", "structure": {"cell": {"a": 8.367, "b": 12.18, "c": 12.033, "beta": 130.97}, "sites": [["Sr", "4e", 0.0165, 0.1614, 0.4681], ["Sr", "4e", 0.4546, 0.6987, 0.521], ["Si", "4e", 0.161, 0.0507, 0.1583], ["Si", "4e", 0.49, 0.0174, 0.6911], ["Se", "4e", 0.0735, 0.2001, 0.2193], ["Se", "4e", 0.0937, 0.0845, 0.9386], ["Se", "4e", 0.2602, 0.5557, 0.9646], ["Se", "4e", 0.3311, 0.5086, 0.2872], ["Se", "4e", 0.4732, 0.7055, 0.7935]], "relaxed_in": "r²SCAN+rVV10", "starting_structure": "a guess, made by putting other elements into another crystal's structure, and relaxing or resizing it with learned potentials"}, "values": {"host_band_gap_eV": 2.85, "stable_charges": null, "transition_levels": [{"charges": "+1/0", "above_valence_band_eV": null, "below_conduction_band_eV": null}, {"charges": "0/-1", "above_valence_band_eV": null, "below_conduction_band_eV": null}], "formation_energy_with_fermi_level_at_valence_band_top_eV": {"+1": -0.93, "0": null, "-1": 3.82}, "formation_energy_with_fermi_level_in_mid_gap_eV": null, "growth_for_these_energies": {"favours_the_defect": "most", "chemical_potentials_from_elements_at_0_K_eV": {"Cl": -2.28, "Se": -0.76}, "in_equilibrium_with": ["elemental Si", "solid SiSe₂ (structure by analogy)", "solid SrCl₂ from the Materials Project"]}, "unpaired_electrons": {"+1": 0, "0": 1, "-1": 0}}, "ground_state": {"method": "r²SCAN+rVV10", "program": "our DFT code", "energy_above_hull_meV_per_atom": 0, "magnetic_order": "none"}, "notes_on_the_results": {"notes": ["Charges from +1 to −1 were calculated, in a supercell of 72 atoms whose images lie 12.0 Å apart. There, at one mean-value k-point, away from Γ, VASP relaxed 13 defect structures with PBEsol, and then, with r²SCAN+rVV10, the best at each charge that the defect held. A relaxation stops, often at its first step in the second functional, once it is predicted to gain under 4 meV more in the first or 8 meV in the second, and that gain is counted. One that runs out of steps may have up to 50 meV left. The size correction (after Kumagai and Oba) uses a static permittivity of 10.3 to 12.6 by axis. Of three sites it is on the one that is lowest at a charge of +1, by 0.16 and 0.45 eV in PBEsol. Its other charges were started only there, and on another site its levels may differ. Of the five sites that Se has, only three were calculated.", "Aligned by the mean electrostatic potential, HSE06's valence-band top lies 0.31 eV below r²SCAN+rVV10's, and its conduction-band bottom 0.19 eV above r²SCAN+rVV10's, whose gap is 2.35 eV with the supercell's settings. Unless it is said below, a deep level stays put while those edges move, so its depth changes by that edge's shift.", "At a charge of +1, it has 3 Sr at 2.95 to 2.98 Å, 2 Se at 3.54 Å and 1 Si at 3.57 Å, where Se had 1 Si at 2.28 Å, 2 Sr at 3.09 Å and 2 Se at 3.66 Å, and lies 0.3 Å off the site, and one Si atom has moved 1.0 Å away from the defect's site. At a charge of −1, it has 3 Sr at 2.95 to 2.98 Å, 1 Si at 3.05 Å and 3 Se at 3.27 to 3.56 Å, where Se had 1 Si at 2.28 Å and 2 Sr at 3.09 Å, and lies 0.7 Å off the site. At a charge of 0 the defect has the localised electron. 25% of its orbital is on one Si, with 37% in all on three Se and 9% on another Si nearby. The first Si's 3 bonds to Se, of 2.24 to 2.34 Å, lengthen by between 0.04 and 0.22 Å, and its bond to Si, of 2.34 Å, shortens by 0.03 Å. The Si moves 0.18 Å relative to those neighbours.", "The following capture's numbers are only for information, and aren't settled, since the energy of one of its two charges isn't. At a charge of 0 the defect can capture a hole from the valence-band top, which frees 2.33 eV. The atoms then move, by 4.9 amu^½ Å in mass-weighted distance, and give 0.64 eV to phonons, so the emission peaks at 1.69 eV. Of that relaxation, 0.11 eV is the correction for the cell's size, mostly for the ions' polarisation beyond it. The motion and its forces are only those within the cell. By the forces that set off that motion, the phonons' mean energy is 27 meV, and so the Huang–Rhys factor is 24. That makes the band 0.31 eV wide at half its height in the cold, and 0.45 eV at 300 K. The two states' parabolas cross 1.1 eV up, which is the classical barrier to capture without light. Any error in HSE06's gap passes into these energies.", "At a charge of 0 the electron is loosely trapped. In our tests such ones came out up to 1.1 eV deeper than in HSE06, so that charge's energy and levels aren't settled. That charge may be the lowest in mid-gap, so the energy there isn't settled.", "These numbers aren't settled, and are only for information. The charges that came out stable are +1, 0 and −1. With the Fermi level at the valence-band top, the formation energy came out at 1.40 eV at a charge of 0. A localised carrier's energy is from an orbital of the distorted cell without it, and moves with its band edge from r²SCAN to HSE06. Counted from the valence-band top, the runs put the level (+1/0) at 2.33 eV and the level (0/−1) at 2.42 eV. In mid-gap the formation energy came out at 0.49 eV.", "Cl₂ is taken as no richer than at 1000 K and 1 bar, and all else is at 0 K. With the Fermi level less than 0.93 eV above the valence-band top its energy is below zero, so it would form until it had pushed the Fermi level back.", "Only the nearest neighbours are listed, so longer bonds may be left out. HSE06 often makes so wide a gap too narrow, by a few tenths of an eV or, in the widest, by over 2 eV, so levels may lie further from one edge or both than is given, and one just inside the true gap may be missed. The edges' error also passes into the formation energies of charged states, and of those with a shallow or localised carrier."], "on_the_method": {"known_error": "Twenty donors' levels were 0.15 eV from measured ones on average, but the seven deeper than 0.1 eV were 0.4 off and the worst 1.4; formation energies were 0.5 eV off for Schottky and Frenkel pairs, nearly all in halides, and a like calculation of neutral oxygen vacancies was 0.8 eV off."}}, "run_times": {"this_property": ["Our DFT code, r²SCAN single point (36 atoms, 12 k-points): 27 s on 4 vCPUs (AMD EPYC).", "Our DFT code, r²SCAN single point (36 atoms, 54 k-points): 24 s on 16 vCPUs (AMD EPYC).", "Our DFT code, r²SCAN single point with band energies, 4 runs (36 atoms): from 17 s (12 k-points, bands at 15 k-points) to 50 s (12 k-points, bands at 55 k-points) on 16 vCPUs, summing to 2.3 min.", "Our DFT code, HSE06 single point with band energies (36 atoms, 8 k-points, bands at 6 k-points): 12 min on 32 vCPUs (Intel Xeon).", "Our DFT code, r²SCAN DFPT Γ-point phonons, permittivity and Born charges with their ground state (36 atoms, 24 k-points, further k-points of its own for the field's response): 7.5 min on 16 vCPUs (Intel Xeon).", "pydefect, finite-size charge corrections, 26 runs: 2 to 4 s each on 4 vCPUs, summing to 66 s.", "Its runs, timed or not, include those on the perfect crystal, and any on an element, but not those behind its hull of competing phases."]}}